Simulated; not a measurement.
{"formula": "TlBr", "space_group": "Pm-3m", "property": "the elastic constants, and the bulk, shear and Young's moduli", "method": {"name": "small strains, starting from the crystal as relaxed in r²SCAN+rVV10", "program": "our DFT code", "run_in": "r²SCAN+rVV10", "as_run": ["Our DFT code strained the relaxed crystal, in r²SCAN+rVV10."], "in_general": "The cell is strained slightly along each independent direction, its atoms are relaxed, and the elastic constants are read from the stresses, in the ground state's own method and magnetic order. The moduli are Hill's means for a dense polycrystal at 0 K. They say how a perfect crystal gives at first, and nothing of when it yields or breaks. Our DFT code, VASP or ABINIT gives the forces and stresses, and our own scripts fit the constants to them. Outside our DFT code they also relax the atoms, and they correct VASP's stress for its cutoff."}, "notes": ["Our DFT code strained the relaxed crystal, in r²SCAN+rVV10."], "structure": {"cell": {"a": 3.946}, "sites": [["Tl", "1a", 0, 0, 0], ["Br", "1b", 0.5, 0.5, 0.5]], "relaxed_in": "r²SCAN+rVV10", "starting_structure": "a measured one from the Crystallography Open Database"}, "values": {"bulk_modulus_in_GPa": 28, "shear_modulus_in_GPa": 12, "Young's_modulus_in_GPa": 32}, "notes_on_the_results": {"notes": ["Elastic constants in GPa (atoms relaxed under strains of about 1%): C₁₁ = 46.2, C₁₂ = 19.3, C₄₄ = 11.5.", "A polycrystal, by Hill's mean: bulk modulus 28.2 GPa, shear modulus 12.3 GPa, Young's modulus 32.1 GPa, Poisson's ratio 0.31."]}, "run_times": {"this_calculation": ["Our DFT code, r²SCAN+rVV10 relaxation in a fixed cell for the elastic constants, 2 runs (2 atoms, 500 k-points, 1 step): 4 to 5 s each on 4 vCPUs (Intel Xeon)."]}}